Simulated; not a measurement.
{"formula": "PtPoBr2", "space_group": "P2_1/m", "property": "relaxed structure and formation energy", "method": {"name": "r²SCAN+rVV10", "program": "our DFT code", "known_error": "On layered crystals in our tests, it missed measured formation enthalpies by 0.08 eV per atom and volumes by 1.9% on average."}, "notes": ["The values with spin–orbit coupling rest on a further run, with no atom moved. All the others leave it out. In our tests on six compounds, our DFT code and VASP differed by 0.01 eV per atom on average in the coupling's effect on the formation energy.", "The hull is built from a list of measured and predicted phases of these elements, in the same method. Most of those were relaxed by a learned potential and then loosely by DFT, which in a few left the potential's cell as it was.", "In our tests the cohesive energies of 22 transition metals missed by 0.4 eV per atom on average, and a compound carries its elements' errors in proportion.", "Without spin–orbit coupling, which lowers free atoms of Tl, Pb, Bi and Po, the cohesive energy is too high.", "The density takes Po's mass number as 209.", "A label such as Br1 counts that element's sites, in the structure's order.", "Nearly all the compounds of Po from which the hull is built are copies of like elements' compounds, so a missing competing phase is likelier than usual.", "Polonium has no stable isotope, so this crystal is radioactive.", "With spin–orbit coupling a gap in r²SCAN+rVV10 is usually too narrow, so it needn't be nearer the real one than the gap without."], "caution": "Some of these results are doubtful; see the notes after them.", "structure": {"cell": {"a": 6.932, "b": 3.978, "c": 8.188, "beta": 108.2}, "sites": [["Pt", "2e", 0.2446, 0.25, 0.4893], ["Po", "2e", 0.5145, 0.25, 0.3174], ["Br", "2e", 0.0112, 0.25, 0.6833], ["Br", "2e", 0.7181, 0.25, 0.9489]], "relaxed_in": "r²SCAN+rVV10", "before_relaxation": {"source": "a guess, made by putting other elements into another crystal's structure, with its cell estimated from like compounds, by learned potentials and a fit to DFT's volumes", "space_group": "P-1", "cell": {"a": 3.94, "b": 6.97, "c": 8.723, "alpha": 71.1, "beta": 87.01, "gamma": 87.34}, "sites": [["Pt", "2i", 0.245, 0.2505, 0.4944], ["Po", "2i", 0.2701, 0.9955, 0.3221], ["Br", "2i", 0.2206, 0.4832, 0.6745], ["Br", "2i", 0.2718, 0.7825, 0.9328]]}}, "values": {"formation_energy_eV_per_atom": -0.42, "energy_above_hull_meV_per_atom": 0, "cohesive_energy_eV_per_atom": 3.3, "band_gap_eV": 0.73, "gap_is_direct": false, "least_direct_gap_eV": 1.19, "density_g_per_cm3": 8.73, "volume_Å3_per_atom": 26.81, "magnetic_order": "none", "formation_energy_with_spin_orbit_eV_per_atom": -0.332, "band_gap_with_spin_orbit_eV": 0.6, "least_direct_gap_with_spin_orbit_eV": 0.99, "dimensions_of_bonding": 2, "is_polar": false, "nearest_neighbours_Å": {"Pt–Br": 2.6, "Pt–Po": 2.67, "Po–Br": 3.02}, "neighbours": {"Pt": "3 Br (1 at 2.60 and 2 at 2.74 Å) and 3 Po (1 at 2.67 and 2 at 2.76 Å)", "Po": "3 Pt (1 at 2.67 and 2 at 2.76 Å) and 2 Br at 3.02 Å", "Br1": "3 Pt (1 at 2.60 and 2 at 2.74 Å)", "Br2": "2 Po at 3.02 Å (82° apart)"}, "shortest_distances_of_other_pairs_Å": {"Po–Po": 3.65, "Pt–Pt": 3.98}, "lowest_mixture_of_other_formulas": [{"formula": "PoBr4", "space_group": "Pnnm", "share_of_atoms": 0.536, "formation_energy_eV_per_atom": -0.515, "structure_is_by_analogy": true}, {"formula": "PtPo2Br", "space_group": "R-3m", "share_of_atoms": 0.286, "formation_energy_eV_per_atom": -0.42, "structure_is_by_analogy": true}, {"formula": "Pt", "share_of_atoms": 0.179}], "energy_above_that_mixture_meV_per_atom": -24}, "notes_on_the_results": {"notes": ["DFT reaches this structure both by itself and after a learned potential has taken the relaxation's first steps. No distortion of lower symmetry was looked for, except any that an order of spins or orbitals brings, so the crystal may be unstable against one.", "The crystal's relaxation began in space group P-1 with 8 atoms in the primitive cell, and ended within 0.03 Å of the higher symmetry of space group P2_1/m.", "Through its 3 Br, Pt shares edges with 2 Pt, and corners with 2 Pt (Pt–Br–Pt 93°). That count leaves out Po.", "The strongest bonds, judged by their lengths, form layers, and the shortest contact between those is Br–Br at 3.61 Å.", "The formation energy is relative to fcc Pt, simple cubic Po and solid Br₂.", "No other structure of this formula was found to lie lower.", "No moments survive from a start with parallel spins.", "The band gap is indirect, from Γ to a point near k = (0, 0.47, 0). The least direct gap lies at a point near k = (0.25, 0.19, 0.26). Here k is in the reciprocal axes of the conventional cell.", "Spin–orbit coupling changes the gap by at most a third, and on average narrows the direct gaps by under a third of the least one, so the bands are taken not to be inverted by it.", "In our tests on compounds of Rh, Ir, Pd, Pt or Au with oxygen or a halogen, so narrow a gap in r²SCAN+rVV10 was typically 45 to 65% narrower than HSE06's, which may itself be too wide."]}, "run_times": {"relaxation_and_ground_state": ["The learned potential PET-MAD, first guess at the structure, which DFT may not use (8 atoms): 14 s on 4 vCPUs (AMD EPYC).", "Our DFT code, r²SCAN+rVV10 single point, 3 runs (8 atoms): from 46 s (60 k-points) to 2.0 min (48 k-points, spin-polarised) on 4 vCPUs (Intel Xeon), summing to 4.1 min.", "Our DFT code, r²SCAN+rVV10 single point, 2 runs (8 atoms, 192 k-points): 10 to 20 s each on 16 vCPUs.", "Our DFT code, r²SCAN+rVV10 relaxation, 5 runs (8 atoms): from 54 s (192 k-points, 4 steps) to 3.9 min (48 k-points, 31 steps) on 16 vCPUs (Intel Xeon), summing to 9.0 min.", "Our DFT code, r²SCAN+rVV10 single point with band energies, 4 runs (8 atoms, 112 k-points): from 13 s (bands at 15 k-points) to 38 s (bands at 314 k-points) on 16 vCPUs (Intel Xeon), summing to 92 s.", "Our DFT code, r²SCAN+rVV10+SOC single point with band energies, 2 runs (8 atoms, 60 k-points): 47 s (bands at 15 k-points) and 8.6 min (with a search for the band edges over many further k-points) on 16 vCPUs (Intel Xeon).", "Together these used 5.7 vCPU-hours."]}}